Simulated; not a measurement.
{"formula": "Mg3TeO6", "space_group": "R-3", "property": "point defect", "of": {"defect": "Te on Mg's site"}, "method": {"name": "r²SCAN supercell at one k-point, searched from several starting structures in PBEsol, corrected for its size, and set against HSE06's band edges", "program": "VASP 6.6.1, with our DFT code for the band edges and the permittivity, and pydefect 0.10.1 for the correction", "known_error": "This sort of defect wasn't checked systematically, but donors' levels deeper than 0.1 eV were 0.4 eV from measured ones on average, and anion vacancies' 0.6 eV; formation energies were 0.5 eV off for Schottky and Frenkel pairs, nearly all in halides, and a like calculation of neutral oxygen vacancies was 0.8 eV off."}, "notes": ["Charges from +4 to 0 were calculated, in a supercell of 80 atoms whose images lie 10.3 Å apart. There, at one mean-value k-point, away from Γ, VASP relaxed 19 defect structures with PBEsol, and then, with r²SCAN, the best at each charge that the defect held. A relaxation stops, often at its first step in the second functional, once it is predicted to gain under 4 meV more in the first or 8 meV in the second, and that gain is counted. One that runs out of steps may have up to 50 meV left. The size correction (after Kumagai and Oba) uses a static permittivity of 7.6 to 9.2 by axis.", "Only the nearest neighbours are listed, so longer bonds may be left out.", "The remaining notes are on the crystal's structure and ground state.", "The gap in r²SCAN is typically 20 to 30% too narrow, by our tests."], "caution": "Some of these results are doubtful; see the notes after them.", "structure": {"cell": {"a": 8.6, "c": 10.323}, "sites": [["Mg", "18f", 0.0404, 0.2654, 0.2111], ["Te", "3a", 0, 0, 0], ["Te", "3b", 0, 0, 0.5], ["O", "18f", 0.025, 0.1857, 0.8844], ["O", "18f", 0.0291, 0.2017, 0.4006]], "relaxed_in": "r²SCAN", "starting_structure": "a calculated one from the Materials Project"}, "values": {"stable_charges": null, "transition_levels": null, "formation_energy_with_fermi_level_at_valence_band_top_eV": null, "formation_energy_with_fermi_level_in_mid_gap_eV": null}, "ground_state": {"method": "r²SCAN", "program": "our DFT code", "energy_above_hull_meV_per_atom": 0, "magnetic_order": "none"}, "notes_on_the_results": {"notes": ["The band edges are HSE06's, by our DFT code, 5.1 eV apart. Aligned by the mean electrostatic potential, HSE06's valence-band top lies 0.86 eV below r²SCAN's, and its conduction-band bottom 0.29 eV above r²SCAN's, whose gap is 3.95 eV with the supercell's settings. These values leave out spin–orbit coupling, which hardly changes the ground state's gap. Unless it is said below, a deep level stays put while those edges move, so its depth changes by that edge's shift.", "The defect's levels aren't settled, since at a charge of +4 a run didn't finish or didn't settle.", "The study goes on without counting those runs of the defect, so none of the numbers below is settled. As the Fermi level rises through the gap, the defect's charge goes from +4 to +2, then 0. (+4/+2) lies 1.06 eV above the valence-band top and 4.04 eV below the conduction-band bottom. It takes more than one electron at once, but there the charge +3 lies 0.05 eV higher, so near that a negative U isn't shown. (+2/0) lies 3.39 eV above the valence-band top and 1.71 eV below the conduction-band bottom. It takes more than one electron at once (negative U), and there the charge +1 lies 0.30 eV higher.", "At a charge of +4, it has 6 O at 1.89 to 1.98 Å, where Mg had 6 O at 2.02 to 2.27 Å. At a charge of +2, it has 6 O at 2.03 to 2.33 Å, where Mg had 6 O at 2.02 to 2.27 Å. At a charge of 0, it has 4 O at 1.92 to 2.31 Å, where Mg had 6 O at 2.02 to 2.27 Å (of which 2 O are now 2.39 to 2.62 Å away).", "Formation energy, not settled: 2.30 eV with the Fermi level in mid-gap (−4.92 eV at the valence-band top and 3.98 eV at the conduction-band bottom), under the conditions of growth that favour the defect most, with chemical potentials, counted from the elements at 0 K, of 0.00 eV for Te and −4.25 eV for Mg, in equilibrium with elemental Te and solid Mg₂Te₃O₈ from the Materials Project. Under the conditions that favour it least, it costs 1.64 eV more. Where the energy is below zero, the defect would form until it had moved the Fermi level.", "At a charge of 0 the defect can capture a hole from the valence-band top, which frees 3.09 eV. Its luminescence isn't settled, since its levels aren't, so these numbers are only for information. The atoms then move, by 2.8 amu^½ Å in mass-weighted distance, and give 1.35 eV to phonons, so the emission peaks at 1.75 eV. Of that relaxation, 0.37 eV is the correction for the cell's size, mostly for the ions' polarisation beyond it. The motion and its forces are only those within the cell. By the forces that set off that motion, the phonons' mean energy is 53 meV, and so the Huang–Rhys factor is 25. That makes the band 0.63 eV wide at half its height in the cold, and 0.72 eV at 300 K. The two states' parabolas cross 0.57 eV up, which is the classical barrier to capture without light. Any error in HSE06's gap passes into these energies. This capture is at the level (+1/0), 3.09 eV above the valence-band top and 2.01 eV below the conduction-band bottom. That isn't among the levels above, since the state at a charge of +1 misses being stable by 0.30 eV where it comes nearest. In that state, with one unpaired electron and 82% of the atoms' spin on one Te and four O, it has 5 O at 1.98 to 2.28 Å, where Mg had 6 O at 2.02 to 2.27 Å (of which 1 O is now 2.48 Å away).", "At a charge of +4 at least one starting structure didn't settle, or rearranged the whole cell, and is left out. No run was made at a negative charge, since the search stops where PBEsol shows no level of the defect's own for more electrons, so such a state isn't ruled out.", "The remaining notes are on the crystal's structure and ground state.", "Learned potentials relaxed some other structures of this formula and put them higher, and DFT didn't calculate them, so one may still be lower."]}, "run_times": {"this_property": ["Our DFT code, r²SCAN single point (20 atoms, 54 k-points): 5 s on 4 vCPUs (AMD EPYC 9R45).", "Our DFT code, HSE06 single point with band energies (20 atoms, 3×3×3 k-mesh, bands at 2 k-points): 34 s on 16 vCPUs (AMD EPYC).", "Our DFT code, r²SCAN single point with band energies (20 atoms, 108 k-points, bands at 4 k-points): 10 s on 4 vCPUs (AMD EPYC).", "Our DFT code, r²SCAN DFPT Γ-point phonons, permittivity and Born charges with their ground state (20 atoms, 54 k-points, further k-points of its own for the field's response): 30 s on 16 vCPUs (AMD EPYC).", "pydefect, finite-size charge corrections, 19 runs: 2 to 3 s each on 4 vCPUs (AMD EPYC), summing to 43 s.", "Its runs, timed or not, include those on the perfect crystal, and any on an element, but not those behind its hull of competing phases."]}}